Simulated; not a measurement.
{"material": "amorphous Y₆₅Sr₃₀Al₅ oxide", "family": "amorphous high-κ oxides", "design": {"base": "Y", "second": "Al", "second_percent": 5, "third": "Sr", "third_percent": 30, "fourth": null, "fourth_percent": 0, "nitrogen": 0}, "nominal_atomic_percent": {"Al": 2.13, "O": 57.45, "Sr": 12.77, "Y": 27.66}, "method": "One cell of this glass, which learned potentials quenched from the melt and DFT then relaxed. One cell's values scatter about the glass's. Springs kept the hot anions from pairing. So fast a quench leaves more disorder than a real glass has, and the composition may really crystallise or unmix. VASP then calculated the cells in r²SCAN+rVV10 at one k-point, without spin. A cell counts as relaxed if no force is over 0.15 eV/Å. A learned potential proposes how the ions follow a strain or a field, and directions in which it slides are pinned. That can leave one cell's modulus a fifth too high. The moduli are Voigt's averages, an upper bound. Neighbours are counted within 1.32 times the cation's usual distance to its three nearest anions, and their means are over the cations. The mean bond length averages each kind of bond's median. The formation energy is from the elements' crystals and molecules, whose runs had their own cutoff and k-meshes, with no correction. The electrons' responses are plain r²SCAN's. The spectrum is of independent electrons on a finer mesh, with the empty bands raised by HSE06's shift. Tauc's line is fitted where α is 30,000 to 200,000 per cm, and no gap is given where it ends well below the cells' lowest transitions. The index is at 633 nm, from ε∞ in a finite field, with that spectrum's dispersion.", "check_against_measurements": {"summary": "Against measurements on dense films and bulk glasses of oxides and oxynitrides, this method's mean error, and its root-mean-square error in a change, were: density 1% low and 5% (45 cases); Young's modulus 18% low and 21% (29 cases); index 1% high and 3% (34 cases); dielectric constant κ 3% low and 37% (76 cases); Tauc gap 13% low and 23% (31 cases, and 1 with no value). Over amorphous materials of all sorts, they were 1% high and 2% for 50 bond lengths, and 1% high and 13% for 53 coordination numbers. No formation energy or thermal conductivity was compared.", "properties": {"density": {"bar": "met", "least_change_taken_as_resolved": "12%"}, "Young's modulus": {"bar": "missed, with an error in a change of 21% (23% among films), against a bar of 11% and 64% for predicting no change", "least_change_taken_as_resolved": "26%"}, "refractive index": {"bar": "missed, with an error in a change of 4.1% among films, against a bar of 3.5% and 19% for predicting no change", "least_change_taken_as_resolved": "7%"}, "dielectric constant κ": {"bar": "missed, with an error in a change of 37% (45% among films), against a bar of 15% and 90% for predicting no change", "least_change_taken_as_resolved": "57%"}, "Tauc gap": {"bar": "missed, with an error in a change of 23%, against a bar of 9% and 39% for predicting no change", "least_change_taken_as_resolved": "26%"}, "mean bond length": {"bar": "missed, with an error in a change of 2.7% among films, against a bar of 2% and 22% for predicting no change", "least_change_taken_as_resolved": "4%"}, "mean coordination number": {"bar": "missed, with an error in a change of 13% (15% among films), against a bar of 10% and 69% for predicting no change", "least_change_taken_as_resolved": "17%"}}}, "atoms_in_the_cell": {"Al": 2, "O": 58, "Sr": 13, "Y": 28}, "density_g_per_cm3": 4.882, "youngs_modulus_gpa": 112.652, "mean_coordination": 5.953, "mean_bond_length_angstrom": 2.353, "formation_energy_ev_per_atom": -3.59, "static_dielectric_constant": 16.617, "refractive_index": 1.928, "tauc_gap_ev": 5.311, "bulk_modulus_gpa": 92.946, "shear_modulus_gpa": 43.395, "electronic_dielectric_constant": 3.613, "hse06_gap_between_levels_at_gamma_ev": 4.988, "failures": [], "structure_from_the_learned_potential": {"cubic_cell_side_angstrom": 11.637, "positions_angstrom": {"Al": [[9.255, 2.164, 1.477], [7.443, 9.099, 11.61]], "O": [[5.471, 0.119, 5.594], [1.907, 9.096, 7.226], [10.041, 10.213, 10.18], [6.344, 8.375, 1.178], [5.686, 11.518, 2.45], [11.484, 10.549, 4.616], [3.856, 5.576, 5.331], [7.286, 8.352, 3.842], [7.733, 7.858, 7.152], [1.24, 0.81, 6.974], [0.01, 9.186, 1.746], [4.825, 5.559, 9.803], [1.357, 5.661, 1.777], [8.856, 0.949, 0.299], [7.288, 2.43, 5.868], [9.703, 1.31, 8.399], [10.512, 4.171, 9.342], [7.488, 4.827, 9.542], [7.126, 8.079, 10.133], [7.54, 5.346, 3.668], [6.951, 5.325, 6.65], [6.775, 1.682, 9.489], [4.582, 5.521, 1.314], [3.424, 8.916, 2.128], [10.097, 6.635, 1.031], [10.409, 9.49, 7.265], [9.95, 3.63, 0.803], [10.057, 7.76, 4.291], [4.193, 0.247, 8.131], [10.087, 7.148, 9.709], [4.334, 11.504, 11.294], [5.27, 3.024, 3.655], [7.342, 5.648, 0.673], [1.363, 3.02, 4.059], [1.047, 1.138, 9.904], [1.283, 9.257, 10.503], [4.103, 8.419, 10.631], [8.883, 8.994, 0.93], [3.411, 3.011, 9.83], [4.749, 3.054, 7.309], [1.991, 2.862, 0.999], [7.755, 2.381, 2.395], [1.901, 11.505, 1.208], [1.501, 7.982, 4.143], [4.355, 7.49, 7.771], [10.73, 2.559, 5.969], [1.638, 6.158, 9.542], [5.423, 2.731, 0.426], [10.017, 5.445, 6.542], [1.364, 3.708, 7.489], [7.037, 10.667, 11.034], [10.614, 1.675, 2.561], [4.428, 8.99, 4.889], [7.553, 10.824, 8.014], [2.335, 0.144, 4.138], [8.142, 11.278, 4.586], [10.948, 4.967, 3.687], [1.058, 6.493, 6.585]], "Sr": [[2.625, 4.902, 11.444], [9.542, 0.035, 6.392], [6.706, 9.643, 5.87], [3.291, 10.888, 6.092], [8.596, 3.691, 7.698], [3.251, 6.452, 2.982], [9.489, 9.975, 3.176], [3.246, 5.084, 7.927], [11.319, 0.127, 0.392], [3.275, 1.875, 2.88], [5.376, 10.169, 9.412], [9.105, 3.436, 4.275], [0.465, 10.663, 8.634]], "Y": [[8.511, 0.314, 9.844], [3.163, 7.57, 5.903], [5.489, 6.813, 11.487], [0.285, 3.661, 2.14], [2.566, 8.011, 9.136], [11.389, 5.913, 8.403], [1.581, 10.009, 3.097], [8.098, 7.068, 2.174], [6.119, 1.163, 7.379], [6.267, 4.13, 2.001], [5.42, 9.395, 2.959], [8.417, 6.611, 5.45], [11.497, 6.927, 2.742], [6.263, 0.716, 0.56], [2.981, 9.835, 0.246], [8.919, 8.854, 8.671], [0.38, 4.476, 5.565], [0.521, 1.134, 4.861], [11.503, 2.399, 8.429], [6.651, 1.101, 4.071], [6.409, 6.526, 8.377], [5.555, 4.145, 5.506], [2.906, 1.955, 7.966], [9.214, 5.195, 11.031], [10.805, 8.455, 11.453], [0.001, 8.509, 5.777], [2.756, 1.446, 11.248], [5.661, 3.491, 10.019]]}}, "structure_relaxed_by_dft": {"cubic_cell_side_angstrom": 11.618, "positions_angstrom": {"Al": [[9.256, 2.138, 1.487], [7.448, 9.09, 11.606]], "O": [[5.42, 0.132, 5.576], [1.848, 9.093, 7.196], [9.987, 10.124, 10.193], [6.342, 8.37, 1.19], [5.666, 11.48, 2.463], [11.439, 10.531, 4.618], [3.826, 5.563, 5.344], [7.21, 8.253, 3.884], [7.69, 7.861, 7.144], [1.276, 0.836, 6.908], [0.026, 9.19, 1.734], [4.823, 5.565, 9.799], [1.365, 5.656, 1.783], [8.892, 0.92, 0.301], [7.298, 2.407, 5.853], [10.025, 0.897, 8.475], [10.449, 4.118, 9.299], [7.481, 4.908, 9.531], [7.112, 8.079, 10.13], [7.495, 5.29, 3.681], [6.91, 5.321, 6.654], [6.98, 1.864, 9.309], [4.574, 5.501, 1.322], [3.407, 8.891, 2.121], [10.091, 6.602, 1.021], [10.345, 9.446, 7.234], [9.935, 3.614, 0.821], [9.995, 7.745, 4.231], [4.203, 0.244, 8.164], [10.08, 7.108, 9.684], [4.379, 11.482, 11.282], [5.251, 3.004, 3.643], [7.33, 5.629, 0.691], [1.35, 3.029, 4.051], [1.238, 1.2, 9.777], [1.263, 9.316, 10.485], [4.07, 8.391, 10.626], [8.879, 8.945, 0.951], [3.471, 3.062, 9.824], [4.728, 3.053, 7.282], [1.981, 2.872, 0.983], [7.728, 2.331, 2.368], [1.932, 11.52, 1.21], [1.472, 7.959, 4.13], [4.318, 7.515, 7.77], [10.697, 2.557, 6.024], [1.617, 6.179, 9.533], [5.447, 2.699, 0.393], [9.985, 5.443, 6.515], [1.36, 3.751, 7.494], [7.043, 10.661, 11.02], [10.588, 1.678, 2.616], [4.356, 8.982, 4.874], [7.499, 10.837, 8.003], [2.309, 0.149, 4.127], [8.063, 11.193, 4.554], [10.931, 4.967, 3.679], [1.046, 6.491, 6.567]], "Sr": [[2.621, 4.92, 11.418], [9.485, 11.613, 6.357], [6.634, 9.619, 5.874], [3.249, 10.894, 6.099], [8.523, 3.73, 7.697], [3.253, 6.453, 2.986], [9.49, 9.982, 3.138], [3.251, 5.081, 7.927], [11.359, 0.121, 0.324], [3.246, 1.873, 2.882], [5.37, 10.118, 9.414], [9.096, 3.435, 4.275], [0.389, 10.707, 8.589]], "Y": [[8.508, 0.302, 9.817], [3.108, 7.564, 5.912], [5.483, 6.81, 11.486], [0.282, 3.671, 2.129], [2.518, 8.045, 9.122], [11.371, 5.865, 8.378], [1.59, 9.988, 3.096], [8.095, 7.05, 2.193], [6.081, 1.168, 7.361], [6.251, 4.115, 1.999], [5.398, 9.367, 2.966], [8.348, 6.616, 5.432], [11.475, 6.92, 2.733], [6.309, 0.706, 0.621], [2.982, 9.843, 0.244], [8.904, 8.806, 8.676], [0.397, 4.486, 5.553], [0.498, 1.138, 4.831], [11.486, 2.396, 8.341], [6.617, 1.096, 4.075], [6.371, 6.544, 8.367], [5.532, 4.147, 5.482], [2.877, 1.934, 8.016], [9.204, 5.197, 11.016], [10.801, 8.427, 11.431], [11.58, 8.486, 5.759], [2.852, 1.481, 11.234], [5.689, 3.515, 9.987]]}}, "run_times": ["melt and quench on the learned potential PET-MAD-S 1.6 (with VASP's single points, to correct its pressure), 6 runs (99 to 101 atoms): 7,538 to 12,493 s each on 4 vCPUs (AMD EPYC).", "r²SCAN+rVV10 relaxation in VASP, 6 runs (99 to 101 atoms): 244 to 1,392 s each on 16 vCPUs (AMD EPYC, Intel Xeon).", "r²SCAN response to a field in VASP, 4 runs (101 atoms): 1,128 to 3,658 s each on 16 vCPUs (AMD EPYC, Intel Xeon).", "r²SCAN+rVV10 force constants in VASP, 4 runs (101 atoms): 710 to 1,153 s each on 16 vCPUs (AMD EPYC, Intel Xeon).", "r²SCAN+rVV10 elastic constants in VASP, 6 runs (99 to 101 atoms): 841 to 1,656 s each on 16 vCPUs (AMD EPYC, Intel Xeon).", "HSE06 levels in VASP, 4 runs (101 atoms): 158 to 619 s each on 16 vCPUs (AMD EPYC, Intel Xeon).", "r²SCAN optical spectrum in VASP, 4 runs (101 atoms): 887 to 1,346 s each on 16 vCPUs (AMD EPYC, Intel Xeon)."]}